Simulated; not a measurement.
{"molecule": "RuO", "what": "The cross section and rate for the ionisation of ruthenium monoxide by electrons, with its polarisability, in the gas", "formula": "ORu", "about": "Each species is calculated as one molecule in vacuum, in its lowest form found. Molecules are chosen to fill series, and some have never been made.", "series": ["The ions of MO, in the gas", "The ions of RuOₙ, in the gas", "The ions of Ru(O)Hₙ, in the gas", "The ions of RuOFₙ, in the gas", "The ions of RuOClₙ, in the gas", "The ions of RuOBrₙ, in the gas", "The ions of RuOIₙ, in the gas", "The ions of RuO(OH)ₙ, in the gas"], "method": {"structure": "The lowest form found of the neutral, a quintet, from starts that the learned potential OrbMol-v2 proposed. It was relaxed in ωB97X-D3(BJ), in PySCF.", "cross_section": "The binary-encounter-Bethe (BEB) model of Kim and Rudd (Phys. Rev. A 50, 3954), a formula with no fitted constant, on the binding and kinetic energies of Hartree–Fock orbitals from PySCF 2.15.1. Those are in def2-TZVP. The level with the largest share (95%) of the orbital that ωB97X-D3(BJ)'s ion lacks is moved to ωB97M-V's vertical ionisation energy, as is any that lies above that, and the others keep Hartree–Fock's energies, which are often too deep. The rates depend strongly on those levels, so they're rougher than the peak. It's the total over all the ions that a collision gives, but leaves out excitation followed by autoionisation. Orbitals of like energies are listed together. Atoms beyond Ne have that basis uncontracted, and SBKJC core potentials, after Huo and Kim (Chem. Phys. Lett. 319, 576). Ionisation from those cores is left out.", "on_G₀W₀'s_levels": "The same sum, on ωB97X-D3(BJ)'s orbitals in that basis, with their binding energies from PySCF's G₀W₀ (density-fitted, by analytic continuation), and with no level moved. Each estimates a band of the photoelectron spectrum, without spin–orbit coupling, though beyond about 20 eV a real band often breaks up into satellites. Levels that DFT puts deeper than 40 eV only keep DFT's energies, and are marked so. A level's make-up is Löwdin's, in the free atoms' orbitals. Each spin has levels of its own, which only roughly stand for the ion's multiplets.", "dipole_and_polarisability": "ωB97M-V without its VV10 term, in PySCF, with all electrons in x2c-TZVPPall and diffuse functions. The polarisability is the electronic part alone, from the dipole in small static fields."}, "checks_against_measurements": ["On 1 measured peak cross section of a transition metal's compound, BEB on Hartree–Fock's levels is off by 0.30 Å² (2.0%), but that is too few to judge. BEB on G₀W₀'s levels is off by 9.7%.", "The rates, and the cross sections away from the peak, aren't checked.", "On 23 measured first photoelectron bands of transition metals' compounds (mostly closed shells), G₀W₀ is off by a mean of 0.25 eV (2.6%) and at most 0.7 eV, which passes the limit of 5% that was set beforehand. Their deeper levels aren't checked.", "On 16 measured polarisabilities (of hydrides, halides, three metallocenes and OsO4), ωB97M-V is off by a mean of 0.31 Å³ (3.6%), which passes the limit of 6% that was set beforehand, as do its trends. It had no case like this one, so this counts as unchecked."], "vertical_ionisation_energy_eV": {"ωB97M-V": 8.41, "PBE0-D3(BJ)": 8.65, "r²SCAN-D4": 8.79, "B2GP-PLYP-D3(BJ)": 8.48, "CCSD(T)": 8.56}, "Hartree–Fock_orbitals_[binding_eV,kinetic_eV,electrons]": [[8.2, 40.5, 1, "moved to the ionisation energy"], [10.5, 50.5, 2], [10.7, 68.7, 1], [11.0, 72.4, 2], [12.3, 64.9, 1], [12.8, 68.9, 1], [13.8, 70.2, 1], [15.2, 68.4, 1], [16.1, 62.9, 2], [30.2, 79.9, 1], [33.3, 83.9, 1], [57.6, 60.1, 3], [63.9, 59.8, 3], [85.5, 37.3, 1], [90.7, 37.1, 1], [558.1, 794.7, 2]], "BEB_cross_section_Å²": {"10 eV": 0.138, "12 eV": 0.544, "15 eV": 1.46, "20 eV": 2.95, "30 eV": 4.88, "50 eV": 6.44, "70 eV": 6.85, "100 eV": 6.82, "200 eV": 5.7, "500 eV": 3.52, "1000 eV": 2.18}, "its_peak": {"eV": 82, "Å²": 6.89}, "BEB_rate_coefficient_for_Maxwellian_electrons_m³_per_s": {"kT = 2 eV": {"value": 2.8e-16, "with_the_methods'_highest_and_lowest_ionisation_energies": [2.5e-16, 2.8e-16]}, "kT = 3 eV": {"value": 2e-15, "with_the_methods'_highest_and_lowest_ionisation_energies": [1.8e-15, 2e-15]}, "kT = 5 eV": {"value": 1.1e-14, "with_the_methods'_highest_and_lowest_ionisation_energies": [1.1e-14, 1.1e-14]}, "kT = 10 eV": {"value": 5.2e-14, "with_the_methods'_highest_and_lowest_ionisation_energies": [5e-14, 5.2e-14]}}, "on_G₀W₀'s_levels": {"G₀W₀_levels_[binding_eV,kinetic_eV,electrons,make-up]": [[7.9, 39.2, 1, "43% Ru 5s, 28% Ru 4d"], [8.7, 66.6, 1, "100% Ru 4d"], [8.9, 72.2, 2, "51% Ru 4d, 46% O 2p"], [10.3, 67.3, 1, "100% Ru 4d"], [11.1, 55.8, 2, "63% O 2p, 37% Ru 4d"], [11.1, 68.5, 1, "100% Ru 4d"], [12.0, 67.8, 1, "61% O 2p, 30% Ru 4d"], [13.4, 61.0, 2, "52% O 2p, 47% Ru 4d"], [13.6, 69.9, 1, "55% O 2p, 37% Ru 4d"], [26.2, 82.7, 1, "86% O 2s"], [28.0, 85.1, 1, "87% O 2s"], [52.2, 60.2, 3, "99% Ru 4p", "DFT's"], [54.7, 60.2, 3, "99% Ru 4p", "DFT's"], [75.8, 37.4, 1, "99% Ru 4s", "DFT's"], [78.0, 37.4, 1, "99% Ru 4s", "DFT's"], [522.6, 793.9, 2, "100% O 1s", "DFT's"]], "BEB_cross_section_Å²": {"8 eV": 0.0105, "10 eV": 0.394, "12 eV": 1.06, "15 eV": 2.32, "20 eV": 4.11, "30 eV": 6.26, "50 eV": 7.91, "70 eV": 8.31, "100 eV": 8.19, "200 eV": 6.74, "500 eV": 4.11, "1000 eV": 2.53}, "its_peak": {"eV": 77, "Å²": 8.33}, "BEB_rate_coefficient_for_Maxwellian_electrons_m³_per_s": {"kT = 2 eV": 5.4e-16, "kT = 3 eV": 3.3e-15, "kT = 5 eV": 1.6e-14, "kT = 10 eV": 6.9e-14}, "agreement": "Its first level, at 7.89 eV, is 7% below ωB97M-V's vertical ionisation energy without its spin–orbit shift. Its peak is 21% above that on Hartree–Fock's levels, and its rate at kT = 3 eV is 66% above theirs."}, "in_ωB97M-V": {"dipole_moment_D": 4.11, "mean_polarisability_Å³": 7.04}, "atoms_in_ωB97X-D3(BJ)_Å": "Ru 0.000 0.000 0.000; O -1.285 0.418 1.015", "run_times": ["ωB97X-D3(BJ) relaxations of a neutral species, with its vibrations, and its single points in four functionals and with spin–orbit coupling, and its ions at that structure, its Hartree–Fock orbitals and its dipole in small fields, in PySCF (2 atoms): 368 s on 4 vCPUs (AMD EPYC).", "ωB97X-D3(BJ) single points of a neutral and its cation, with the neutral's Hartree–Fock orbitals and G0W0 levels, in PySCF (2 atoms): 18 s on 4 vCPUs (Intel Xeon)."]}